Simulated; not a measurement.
{"formula": "Cs3LaCl6", "space_group": "C2/c", "property": "electric field gradients and quadrupole couplings", "method": {"name": "r²SCAN+rVV10", "program": "dft", "known_error": "In our tests on 74 crystals, 83 quadrupole couplings of various elements lay typically 10% from the measured ones, and within 25% four times in five, though small ones can be far off."}, "notes": ["The gradients are for atoms at rest. Vzz is the tensor's principal value of largest size. A coupling is the size of eQVzz/h, for the isotope's tabulated quadrupole moment Q (Stone, IAEA, INDC(NDS)-0833, 2021). A site's number counts its element's sites in the structure's order.", "The remaining notes are on the crystal's structure and ground state.", "The gap of a halide in r²SCAN+rVV10 is typically 25 to 35% too narrow, by our tests."], "caution": "Some of these results are doubtful; see the notes after them.", "structure": {"cell": {"a": 27.244, "b": 8.221, "c": 13.04, "beta": 99.11}, "sites": [["Cs", "8f", 0.0494, 0.2074, 0.9227], ["Cs", "8f", 0.1552, 0.1863, 0.6445], ["Cs", "8f", 0.1597, 0.3208, 0.2966], ["La", "4c", 0.25, 0.25, 0], ["La", "4e", 0, 0.2966, 0.25], ["Cl", "8f", 0.0575, 0.2584, 0.442], ["Cl", "8f", 0.0598, 0.0564, 0.1807], ["Cl", "8f", 0.0593, 0.4486, 0.6992], ["Cl", "8f", 0.1728, 0.0411, 0.9179], ["Cl", "8f", 0.171, 0.4498, 0.0303], ["Cl", "8f", 0.2494, 0.1077, 0.1946]], "relaxed_in": "r²SCAN+rVV10", "starting_structure": "a calculated one from the Materials Project"}, "values": {"sites": {"Cs1": {"Vzz_1e21_V_per_m2": 3.7, "asymmetry": 0.08, "isotope": "133Cs", "quadrupole_coupling_size_MHz": 0.307, "highest_NQR_line_MHz": 0.066}, "Cs2": {"Vzz_1e21_V_per_m2": 4.52, "asymmetry": 0.61, "isotope": "133Cs", "quadrupole_coupling_size_MHz": 0.375, "highest_NQR_line_MHz": 0.077}, "Cs3": {"Vzz_1e21_V_per_m2": 3.84, "asymmetry": 0.22, "isotope": "133Cs", "quadrupole_coupling_size_MHz": 0.318, "highest_NQR_line_MHz": 0.068}, "La1": {"Vzz_1e21_V_per_m2": -6.08, "asymmetry": 0.69, "isotope": "139La", "quadrupole_coupling_size_MHz": 30.3, "highest_NQR_line_MHz": 6.16}, "La2": {"Vzz_1e21_V_per_m2": 4.9, "asymmetry": 0.29, "isotope": "139La", "quadrupole_coupling_size_MHz": 24.4, "highest_NQR_line_MHz": 5.19}, "Cl1": {"Vzz_1e21_V_per_m2": 1.32, "asymmetry": 0.64, "Vzz_axis": "at 19° to its shortest bond (to La)", "isotope": "35Cl", "quadrupole_coupling_size_MHz": 2.6, "highest_NQR_line_MHz": 1.39}, "Cl2": {"Vzz_1e21_V_per_m2": -1.82, "asymmetry": 0.42, "Vzz_axis": "at 89° to its shortest bond (to La)", "isotope": "35Cl", "quadrupole_coupling_size_MHz": 3.59, "highest_NQR_line_MHz": 1.85}, "Cl3": {"Vzz_1e21_V_per_m2": 1.96, "asymmetry": 0.27, "Vzz_axis": "at 19° to its shortest bond (to La)", "isotope": "35Cl", "quadrupole_coupling_size_MHz": 3.86, "highest_NQR_line_MHz": 1.95}, "Cl4": {"Vzz_1e21_V_per_m2": -1.55, "asymmetry": 0.75, "Vzz_axis": "at 81° to its shortest bond (to La)", "isotope": "35Cl", "quadrupole_coupling_size_MHz": 3.05, "highest_NQR_line_MHz": 1.66}, "Cl5": {"Vzz_1e21_V_per_m2": -1.16, "asymmetry": 0.81, "Vzz_axis": "at 85° to its shortest bond (to La)", "isotope": "35Cl", "quadrupole_coupling_size_MHz": 2.3, "highest_NQR_line_MHz": 1.27}, "Cl6": {"Vzz_1e21_V_per_m2": 1.1, "asymmetry": 0.32, "Vzz_axis": "towards a neighbouring La", "isotope": "35Cl", "quadrupole_coupling_size_MHz": 2.17, "highest_NQR_line_MHz": 1.1}}}, "ground_state": {"method": "r²SCAN+rVV10", "program": "dft", "energy_above_hull_meV_per_atom": 18, "magnetic_order": "none"}, "notes_on_the_results": {"notes": ["By Löwdin's projections, Cl2's p orbital along the axis of Vzz holds 1.84 electrons, and the two across it 1.80 each on average; Cl3's p orbital along the axis of Vzz holds 1.78 electrons, and the two across it 1.83 each on average; Cl4's p orbital along the axis of Vzz holds 1.85 electrons, and the two across it 1.81 each on average. These counts move charge from anions to cations, so they compare only between sites with like neighbours, and to about 0.03 electron. In our tests an imbalance of under 0.2 electron followed the gradient poorly.", "Where the asymmetry is near 1, Vzz's sign and axis say little."]}, "run_times": {"this_property": ["r²SCAN+rVV10 single point with electric field gradients (40 atoms, 36 k-points): 36 s on 16 vCPUs (AMD EPYC).", "r²SCAN+rVV10 single point (40 atoms, 36 k-points): 61 s on 16 vCPUs (AMD EPYC).", "Together these used 26 vCPU-minutes."]}}